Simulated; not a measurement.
{"material": "amorphous Al₀.₈Y₀.₂O₁.₂₉N₀.₁₄ on 4H-SiC", "family": "amorphous insulators on GaN and silicon carbide", "design": {"channel": "4H-SiC", "host": "Al", "guest": "Y", "share": 0.2, "nitrogen": 0.1}, "what": "one cell of amorphous Al₀.₈Y₀.₂O₁.₂₉N₀.₁₄", "formula": "Al39Y10N7O63", "method": "Quenched from the melt with the learned potential PET-MAD, which also gave the vibrations, and relaxed with its cell in r²SCAN (our DFT code). The gap with vibrations is from one snapshot, so its difference from the gap at rest is noisy. A gap is at Γ. It passes over one filled level for every 20 anions, and up to as many empty ones that are spread over fewer than ten atoms. Our DFT code is version 0.2.0, and VASP is version 6.6.1, in our patched build r10. PET-MAD gives forces in two ways, as the gradient of its energy and by a quicker direct prediction, which needn't agree with it. This cell was quenched with the gradient, and the glasses in the method's own check against measurements with the direct forces. The optical permittivity is from r²SCAN in VASP.", "check_against_measurements": {"summary": "Barriers for holes were compared with 18 photoemission values from three groups, mostly of simple oxides on GaN. A change of insulator within one group's values was 0.63 eV off, against 1.03 eV for predicting no change, but among the metal oxides alone it was hardly better than predicting no change. Barriers for electrons failed the same check (1.6 eV off, no better than no change), and oxynitrides, the interface's own dipole and the other properties are unchecked.", "properties": {"barrier for holes": {"bar": "missed, with an error in a change of 0.63 eV, where 0.5 was allowed and predicting no change gives 1.03", "least_change_taken_as_resolved": "0.65 eV"}}, "failed": {"barrier for electrons": "an error in a change of 1.63 eV, against a bar of 0.50 and 1.60 for predicting no change"}}, "known_limit": "Against 12 measured cases on GaN and SiC, ten of this method's conduction edges were within about 0.8 eV, as often high as low. MgO's was about 3 eV too low, and that of an oxide of Al and Ti 1.5 eV too high. So a change in the barrier for electrons between insulators was no better than predicting none.", "caveats": ["By our own rule, a cell is partly crystallised if its cations' strongest Bragg peak is over half a perfect crystal's. Glassy ones have 0.15 to 0.4 of it, and some lie between.", "The hybrid's gaps of these glasses can miss those of real films by about 2 eV either way. Silica's is 9.9 eV against a measured 8.9 (Afanas'ev and Stesmans, 2000), and MgO's barriers on GaN are 2.3 eV for holes and 0.1 for electrons, against a measured 1.2 and 2.8 (Supardan and colleagues, 2019)."], "quench_ps": 13.8, "partly_crystallised": false, "density_g_cm3": 3.467, "optical_permittivity_zz": 3.112, "gap_ev": {"r2scan": 4.135, "hse06": 5.065, "dielectric_dependent_pbe0": 6.441, "dielectric_dependent_pbe0_with_vibrations": 6.328}, "cations": {"Al": {"anions_around": 4.256, "median_bond_angstrom": 1.805}, "Y": {"anions_around": 7.2, "median_bond_angstrom": 2.392}}, "largest_force_left_ev_angstrom": 0.027, "structure_from_learned_potential": {"lattice_angstrom": [[11.297, 0.0, 0.0], [0.0, 11.297, 0.0], [0.0, 0.0, 11.297]], "sites_fractional": [["Al", 0.819, 0.2475, 0.7254], ["N", 0.3332, 0.1149, 0.0634], ["Al", 0.0002, 0.5047, 0.0028], ["O", 0.7067, 0.3816, 0.0384], ["O", 0.051, 0.5707, 0.8644], ["O", 0.4003, 0.5211, 0.0416], ["O", 0.8211, 0.5673, 0.9088], ["Al", 0.5534, 0.2542, 0.2933], ["O", 0.3878, 0.9118, 0.7543], ["Al", 0.606, 0.2553, 0.7989], ["O", 0.2962, 0.1379, 0.8145], ["Y", 0.1398, 0.2523, 0.333], ["O", 0.6904, 0.0152, 0.331], ["N", 0.4965, 0.7424, 0.8821], ["Al", 0.0373, 0.2575, 0.8672], ["O", 0.5479, 0.2014, 0.6641], ["O", 0.2846, 0.3595, 0.9526], ["O", 0.1597, 0.7645, 0.1408], ["O", 0.2279, 0.9367, 0.944], ["O", 0.3749, 0.6984, 0.6152], ["O", 0.9547, 0.4745, 0.1607], ["O", 0.0254, 0.6534, 0.3167], ["O", 0.3904, 0.3729, 0.6988], ["O", 0.1218, 0.2987, 0.5136], ["O", 0.8085, 0.6689, 0.3159], ["Al", 0.4325, 0.7932, 0.2522], ["Al", 0.5982, 0.4782, 0.446], ["O", 0.2342, 0.3574, 0.2137], ["Al", 0.1774, 0.0607, 0.035], ["Al", 0.5109, 0.6331, 0.0109], ["Al", 0.8027, 0.8257, 0.6166], ["Y", 0.1767, 0.8787, 0.2884], ["Al", 0.6901, 0.0469, 0.1835], ["O", 0.9558, 0.1696, 0.7569], ["Y", 0.5417, 0.0027, 0.6635], ["O", 0.9705, 0.9301, 0.9354], ["Al", 0.0436, 0.427, 0.558], ["Al", 0.6509, 0.4714, 0.1851], ["O", 0.457, 0.7438, 0.1114], ["O", 0.6003, 0.3156, 0.4292], ["O", 0.9554, 0.6701, 0.0598], ["Al", 0.6623, 0.681, 0.2617], ["Al", 0.9872, 0.9213, 0.7868], ["O", 0.5797, 0.8008, 0.3132], ["Al", 0.1463, 0.9899, 0.5641], ["O", 0.0219, 0.0581, 0.5118], ["N", 0.6687, 0.6182, 0.1098], ["O", 0.7529, 0.7949, 0.9523], ["Al", 0.1693, 0.499, 0.7846], ["O", 0.8696, 0.9532, 0.6916], ["Al", 0.9187, 0.0841, 0.6194], ["O", 0.792, 0.165, 0.5865], ["O", 0.6407, 0.931, 0.8043], ["O", 0.9871, 0.7672, 0.7724], ["Al", 0.3487, 0.2158, 0.9407], ["Al", 0.3514, 0.5281, 0.6353], ["Al", 0.6044, 0.9204, 0.4155], ["Al", 0.58, 0.2867, 0.0598], ["Al", 0.9575, 0.0376, 0.2249], ["Al", 0.3529, 0.0806, 0.2152], ["N", 0.7214, 0.3801, 0.7584], ["O", 0.7752, 0.4104, 0.27], ["Al", 0.4169, 0.4444, 0.8932], ["Al", 0.271, 0.4413, 0.09], ["Al", 0.9228, 0.7658, 0.3681], ["O", 0.1931, 0.8515, 0.5065], ["O", 0.6783, 0.8865, 0.5488], ["O", 0.366, 0.9258, 0.204], ["O", 0.1242, 0.349, 0.778], ["O", 0.3746, 0.2437, 0.494], ["O", 0.2738, 0.0688, 0.5833], ["O", 0.1474, 0.5391, 0.0701], ["N", 0.4544, 0.948, 0.4823], ["O", 0.9644, 0.8995, 0.3018], ["O", 0.9536, 0.3582, 0.9577], ["O", 0.9076, 0.3502, 0.6159], ["O", 0.0874, 0.1638, 0.9722], ["O", 0.5894, 0.5541, 0.315], ["Y", 0.7759, 0.9926, 0.9357], ["Al", 0.2588, 0.9878, 0.7952], ["O", 0.6548, 0.1996, 0.1747], ["Y", 0.1032, 0.7091, 0.6222], ["Al", 0.8049, 0.4681, 0.6438], ["Y", 0.8215, 0.2971, 0.4392], ["O", 0.2154, 0.7517, 0.7866], ["O", 0.3333, 0.7504, 0.3598], ["Y", 0.8698, 0.2925, 0.1247], ["Y", 0.1097, 0.7716, 0.9499], ["O", 0.7567, 0.719, 0.7275], ["O", 0.9491, 0.1924, 0.2842], ["O", 0.5624, 0.5192, 0.8952], ["O", 0.6153, 0.9854, 0.0637], ["O", 0.4761, 0.48, 0.538], ["O", 0.2492, 0.0804, 0.3412], ["O", 0.838, 0.0605, 0.1238], ["O", 0.926, 0.565, 0.6585], ["O", 0.4622, 0.1348, 0.3095], ["Al", 0.0741, 0.6389, 0.1696], ["Al", 0.7992, 0.6724, 0.03], ["O", 0.92, 0.7781, 0.5225], ["O", 0.1189, 0.9679, 0.7191], ["Y", 0.2455, 0.2509, 0.6536], ["N", 0.175, 0.5238, 0.6181], ["Al", 0.3721, 0.7452, 0.7729], ["O", 0.1032, 0.0247, 0.168], ["Al", 0.3562, 0.8121, 0.5016], ["Al", 0.7043, 0.461, 0.8978], ["Al", 0.9002, 0.525, 0.3024], ["Al", 0.8972, 0.6424, 0.7887], ["N", 0.5021, 0.2789, 0.9207], ["O", 0.5272, 0.3681, 0.1865], ["O", 0.326, 0.5504, 0.8021], ["O", 0.7356, 0.4824, 0.5102], ["Al", 0.3686, 0.0913, 0.4515], ["Y", 0.4449, 0.9102, 0.0059], ["O", 0.7297, 0.1644, 0.8378], ["Al", 0.4824, 0.3175, 0.5743], ["Al", 0.6481, 0.7788, 0.8341], ["O", 0.9661, 0.4391, 0.415]]}, "structure_after_r2scan": {"lattice_angstrom": [[10.997, -0.055, -0.068], [-0.055, 11.717, 0.01], [-0.068, 0.01, 11.327]], "sites_fractional": [["Al", 0.8065, 0.2419, 0.7204], ["N", 0.3188, 0.1273, 0.0703], ["Al", 0.9988, 0.5088, 0.0081], ["O", 0.7093, 0.379, 0.0385], ["O", 0.0514, 0.5677, 0.8679], ["O", 0.3991, 0.5288, 0.0488], ["O", 0.8188, 0.5697, 0.9068], ["Al", 0.5435, 0.2549, 0.2833], ["O", 0.4078, 0.9324, 0.7799], ["Al", 0.5883, 0.2586, 0.7892], ["O", 0.2684, 0.147, 0.8246], ["Y", 0.1651, 0.2547, 0.3475], ["O", 0.6951, 0.0122, 0.3211], ["N", 0.5123, 0.7416, 0.8784], ["Al", 0.0292, 0.2617, 0.8765], ["O", 0.5381, 0.2077, 0.6479], ["O", 0.2776, 0.3628, 0.9711], ["O", 0.1704, 0.7635, 0.1401], ["O", 0.2275, 0.9463, 0.946], ["O", 0.3697, 0.7407, 0.6165], ["O", 0.9463, 0.4786, 0.162], ["O", 0.0297, 0.6569, 0.3137], ["O", 0.3589, 0.3435, 0.6733], ["O", 0.1092, 0.3228, 0.5118], ["O", 0.8078, 0.6663, 0.3213], ["Al", 0.4355, 0.7977, 0.2423], ["Al", 0.5804, 0.4733, 0.4435], ["O", 0.2401, 0.3702, 0.2304], ["Al", 0.1643, 0.0646, 0.0337], ["Al", 0.5154, 0.6358, 0.0085], ["Al", 0.8167, 0.819, 0.6115], ["Y", 0.1753, 0.8797, 0.2859], ["Al", 0.688, 0.0515, 0.1766], ["O", 0.947, 0.1712, 0.7639], ["Y", 0.5827, 0.0171, 0.6562], ["O", 0.9773, 0.929, 0.9243], ["Al", 0.0295, 0.4449, 0.5647], ["Al", 0.6473, 0.469, 0.1829], ["O", 0.4604, 0.7463, 0.1037], ["O", 0.5754, 0.317, 0.4219], ["O", 0.9601, 0.6695, 0.0599], ["Al", 0.6589, 0.6741, 0.263], ["Al", 0.9968, 0.9062, 0.7786], ["O", 0.5852, 0.7976, 0.3094], ["Al", 0.1582, 0.9886, 0.5652], ["O", 0.0464, 0.0865, 0.5369], ["N", 0.6702, 0.6137, 0.1112], ["O", 0.7622, 0.7969, 0.9589], ["Al", 0.1628, 0.4905, 0.7891], ["O", 0.8866, 0.948, 0.678], ["Al", 0.9206, 0.0861, 0.625], ["O", 0.7856, 0.1535, 0.5839], ["O", 0.6648, 0.9227, 0.7927], ["O", 0.003, 0.7577, 0.7691], ["Al", 0.3344, 0.2231, 0.9474], ["Al", 0.3347, 0.4899, 0.6404], ["Al", 0.6156, 0.917, 0.4077], ["Al", 0.5803, 0.2862, 0.0547], ["Al", 0.9559, 0.0384, 0.2311], ["Al", 0.3507, 0.0733, 0.2124], ["N", 0.7142, 0.3721, 0.7657], ["O", 0.7692, 0.4064, 0.2725], ["Al", 0.4145, 0.4447, 0.913], ["Al", 0.2721, 0.4466, 0.104], ["Al", 0.9276, 0.763, 0.3708], ["O", 0.1965, 0.8624, 0.4954], ["O", 0.6953, 0.8822, 0.5382], ["O", 0.3736, 0.9272, 0.1922], ["O", 0.1149, 0.3463, 0.7806], ["O", 0.3427, 0.2357, 0.4705], ["O", 0.2912, 0.0627, 0.5927], ["O", 0.1479, 0.5395, 0.0795], ["N", 0.4703, 0.9568, 0.4798], ["O", 0.9624, 0.9, 0.3098], ["O", 0.9529, 0.3663, 0.9629], ["O", 0.8926, 0.3419, 0.6151], ["O", 0.0615, 0.1694, 0.9897], ["O", 0.5826, 0.5497, 0.313], ["Y", 0.7847, 0.9933, 0.9338], ["Al", 0.2675, 0.9992, 0.8008], ["O", 0.6496, 0.1988, 0.1703], ["Y", 0.1471, 0.7195, 0.6325], ["Al", 0.7911, 0.4565, 0.6484], ["Y", 0.8227, 0.3014, 0.437], ["O", 0.242, 0.7461, 0.8093], ["O", 0.3393, 0.7637, 0.3558], ["Y", 0.8808, 0.2957, 0.1303], ["Y", 0.1192, 0.7775, 0.9543], ["O", 0.7712, 0.7198, 0.7258], ["O", 0.9571, 0.1899, 0.2889], ["O", 0.5616, 0.5168, 0.9031], ["O", 0.616, 0.9919, 0.0529], ["O", 0.4543, 0.4718, 0.5349], ["O", 0.2485, 0.0636, 0.3414], ["O", 0.8397, 0.0622, 0.1227], ["O", 0.9197, 0.545, 0.6628], ["O", 0.4616, 0.1325, 0.3065], ["Al", 0.0814, 0.6437, 0.1702], ["Al", 0.8004, 0.6714, 0.029], ["O", 0.9367, 0.7692, 0.5245], ["O", 0.1354, 0.95, 0.7168], ["Y", 0.209, 0.232, 0.6479], ["N", 0.1688, 0.5302, 0.6257], ["Al", 0.3935, 0.7728, 0.7696], ["O", 0.0972, 0.0125, 0.1636], ["Al", 0.3655, 0.8311, 0.4927], ["Al", 0.7055, 0.4581, 0.9008], ["Al", 0.8972, 0.5304, 0.3027], ["Al", 0.909, 0.6339, 0.7854], ["N", 0.4917, 0.2849, 0.9178], ["O", 0.5218, 0.3655, 0.1776], ["O", 0.3271, 0.5165, 0.7994], ["O", 0.7153, 0.4724, 0.5182], ["Al", 0.3732, 0.0854, 0.4491], ["Y", 0.4484, 0.9073, 0.9969], ["O", 0.7043, 0.153, 0.8169], ["Al", 0.4572, 0.3068, 0.5532], ["Al", 0.6658, 0.7789, 0.8322], ["O", 0.9484, 0.4557, 0.425]]}, "run_times": ["r²SCAN and HSE06 on the channel's crystal in our DFT code (8 atoms): 8 s on 16 vCPUs (Intel Xeon).", "melt and quench of the insulator on the channel with PET-MAD, 10 runs (289 atoms): 666 to 1,833 s each on 16 vCPUs (AMD EPYC, Intel Xeon).", "r²SCAN relaxation of the stack in our DFT code, 10 runs (385 atoms): 175 to 347 s each on 16 vCPUs (Intel Xeon).", "melt, quench and vibrations of the glass with PET-MAD, on its energy's gradient, 6 runs (119 atoms): 2,764 to 5,544 s each on 4 vCPUs (AMD EPYC, Intel Xeon).", "r²SCAN relaxation of the glass in our DFT code, 6 runs (119 atoms): 81 to 229 s each on 16 vCPUs (AMD EPYC, Intel Xeon).", "levels of the glass in our DFT code, once with HSE06 and twice with dielectric-dependent PBE0, 6 runs (119 atoms): 150 to 513 s each on 16 vCPUs (AMD EPYC, Intel Xeon)."]}